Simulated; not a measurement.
{"formula": "YAgSnTe3", "space_group": "P2_1/m", "property": "effective masses", "method": {"name": "r²SCAN+rVV10 without spin–orbit coupling or phonons, as the bare bands' conductivity masses, averaged over each edge's carriers at 300 K", "program": "The DFT code and BoltzTraP2 26.3.1", "known_error": "In our tests against HSE06 with spin–orbit coupling, r²SCAN's mean masses were 8% off for the electrons of 12 semiconductors and 13% off for the holes of nine, which were mostly too light."}, "notes": ["A carrier's mass is the harmonic mean over directions.", "The distance to the next band is the least at one k-point, among the states within 0.1 eV of the edge.", "Spin–orbit coupling on its heavy atoms can change the masses markedly.", "Coordinates of k are in the reciprocal axes of the conventional cell.", "The remaining notes are on the crystal's structure and ground state.", "r²SCAN+rVV10 puts Cu's and Ag's filled d levels too high, so such a compound's gap is typically 0.6 to 1.1 eV too narrow, and can close."], "structure": {"cell": {"a": 8.715, "b": 4.3, "c": 9.898, "beta": 104.08}, "sites": [["Ag", "2e", 0.0811, 0.25, 0.0834], ["Y", "2e", 0.6785, 0.25, 0.6722], ["Sn", "2e", 0.1981, 0.25, 0.7571], ["Te", "2e", 0.0847, 0.25, 0.3668], ["Te", "2e", 0.578, 0.25, 0.3481], ["Te", "2e", 0.7332, 0.25, 0.9905]], "relaxed_in": "r²SCAN+rVV10", "starting_structure": "a calculated one from the Alexandria database"}, "values": {"electron_mass_mₑ": 0.37, "electron_masses_by_direction_mₑ": {"at 9° from c": 0.19, "along b": 0.48, "at 9° from the normal to the bc plane": 1.2}, "electron_density_of_states_mass_mₑ": 0.85, "effective_density_of_conduction_states_at_300_K_per_cm3": 2e+19, "conduction_bottom_at": "zone-boundary point k = (0, 0.5, 0)", "distance_to_the_next_conduction_band_eV": 0.0, "hole_mass_mₑ": 0.51, "hole_masses_by_direction_mₑ": {"along b": 0.29, "at 10° from the normal to the ab plane": 0.78, "at 10° from a": 0.84}, "hole_density_of_states_mass_mₑ": 2.1, "effective_density_of_valence_states_at_300_K_per_cm3": 7.5e+19, "valence_top_at": "near k = (0.26, 0.07, −0.44)", "distance_to_the_next_valence_band_eV": 0.08}, "ground_state": {"method": "r²SCAN+rVV10", "program": "dft", "energy_above_hull_meV_per_atom": 48, "magnetic_order": "none"}, "notes_on_the_results": {"notes": ["Two bands meet at the conduction bottom."]}, "run_times": {"this_property": ["r²SCAN+rVV10 single point with band energies, 6 runs (12 atoms, 30 k-points): from 11 s (bands at 48 k-points) to 42 s (bands at 320 k-points) on 16 vCPUs, summing to 2.8 min.", "r²SCAN+rVV10 single point with band energies (12 atoms, 30 k-points, bands at 2 k-points): 12 s on 4 vCPUs (AMD EPYC).", "BoltzTraP2, band interpolation and Boltzmann transport (12 atoms, 7 bands, 798 irreducible k-points): 30 s on 4 vCPUs (AMD EPYC).", "Together these used 48 vCPU-minutes."]}}